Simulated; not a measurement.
{"formula": "Ba3SnO", "space_group": "Pm-3m", "property": "vacancy", "of": {"defect": "O vacancy", "charge": 0}, "method": {"name": "r²SCAN+rVV10 supercell, relaxed in a fixed cell", "program": "dft", "known_error": "In 25 pure metals the vacancy's energy was 0.3 eV from the measured one on average and up to 1.1 eV off, and O's in twelve oxides 0.8 eV and up to 1.9; no alloy or metallic compound was checked, and of magnetic compounds only two oxides, whose O vacancies were 0.3 and 0.9 eV too high."}, "notes": ["It is in a supercell of 50 atoms that repeats every 12.2 Å.", "Its cell was run without spin, so no moment was looked for.", "In the compound the chemical potential of O is at most its element's, and wherever it is lower, the vacancy costs less by as much.", "The values leave out spin–orbit coupling."], "caution": "The crystal's structure or ground state is in some doubt; see the notes after the results.", "structure": {"cell": {"a": 5.436}, "sites": [["Ba", "3c", 0, 0.5, 0.5], ["Sn", "1a", 0, 0, 0], ["O", "1b", 0.5, 0.5, 0.5]], "relaxed_in": "r²SCAN+rVV10", "starting_structure": "a measured one from the Crystallography Open Database"}, "values": {"formation_energy_with_its_atom_put_in_its_element_eV": 6.93, "the_same_with_no_atom_moved_eV": 7.12, "element_as": "O₂ molecules", "change_of_net_moment_muB": null}, "ground_state": {"method": "r²SCAN+rVV10", "program": "dft", "energy_above_hull_meV_per_atom": 0, "magnetic_order": "none"}, "notes_on_the_results": {"notes": ["Relaxing moves the nearest atoms: 6 Ba by 0.12 Å outwards on average.", "A learned potential (PET-OMat) gave DFT its first guess, and found no other low minimum by pushing the atoms around this vacancy.", "The remaining notes are on the crystal's structure and ground state.", "The ground state's bands, in r²SCAN+rVV10, touch or overlap only slightly, and that functional can close a real gap."]}, "run_times": {"this_property": ["The learned potential PET-OMat, relaxations of a supercell with a vacancy (49 atoms, 1 defect position): 30 s on 16 vCPUs (AMD EPYC).", "r²SCAN+rVV10 relaxation in a fixed cell, 2 runs (18 k-points, 3 steps): 2.5 min (50 atoms) and 2.6 min (49 atoms) on 16 vCPUs (AMD EPYC).", "r²SCAN+rVV10 single point, 3 runs: from 17 s (5 atoms, 1,000 k-points) to 4.9 min (49 atoms, 100 k-points) on 16 vCPUs (AMD EPYC), summing to 5.8 min.", "r²SCAN+rVV10 single point (5 atoms, 180 k-points): 11 s on 4 vCPUs (AMD EPYC).", "Together these used 3.0 vCPU-hours.", "Its runs, timed or not, include those on the perfect crystal, but not any shared ones behind its element's energy."]}}